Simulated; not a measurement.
{"formula": "Sc6Co2Au", "space_group": "Immm", "property": "magnetic ground state among collinear orders", "method": {"name": "r²SCAN", "program": "dft", "known_error": "On metals of V to Ni other than oxides and halides in our tests, it told rightly whether a magnet has a net moment or is an antiferromagnet in 82 of 96, made strong magnets' net moments 14% too large on average, and gave moments to 13 of 22 that have no magnetic order. Its competing phases and elements may have used any of our builds. Put on one zero, their energies agreed within 0.13 meV per atom in nine of ten, but about one magnetic run in fifty ended in another state."}, "notes": ["The moments are spins alone, and a site's is that within a sphere whose radius is about 0.4 of its atom's shortest bond.", "A label such as Sc1 counts that element's sites, in the structure's order.", "The values with spin–orbit coupling rest on a further run, with no atom moved and the spins started along c. All the others leave it out.", "r²SCAN puts the magnetic metals Cr, Fe and Co too low in energy beside many of their compounds, so one that has been made can seem unstable, most of all where that element is among its competing phases.", "Plain r²SCAN's moments in the antiferromagnetic metals that we tested were about right where the measured ones are large, but 1 to 2 μB too high where those are about 2 μB or less. Plain r²SCAN also gives moments, small or large, to many metals that have no magnetic order."], "caution": "Some of these results are doubtful; see the notes after them.", "values": {"magnetic_order": "antiferromagnetic", "kind_of_order_is_decided_in_this_method": true, "net_moment_μB_per_formula_unit": 0.0, "site_moments_μB": {"Sc1": [0.13, -0.13], "Sc2": [0.13, -0.13], "Co1": [0.71, -0.71], "Co2": [0.66, -0.66]}, "with_spin_orbit": {"sizes_of_spin_moments_μB": {"Co": 0.67}}, "without_it_on_the_same_k_points": {"sizes_of_spin_moments_μB": {"Co": 0.68}}, "list_of_orders": [{"order": "the ground state's order (spins opposed in none of the Co1–Co1 pairs at 2.75 Å, all of the Co1–Co2 pairs at 5.39 Å and none of the Co1–Co1 pairs at 5.94 Å)", "energy_meV_per_magnetic_atom": -8.3}, {"order": "spins opposed in all of the Co1–Co1 pairs at 2.75 Å, all of the Co1–Co2 pairs at 5.39 Å and none of the Co1–Co1 pairs at 5.94 Å (0.5 μB on Co)", "energy_meV_per_magnetic_atom": -5.1}, {"order": "spins opposed in none of the Co1–Co1 pairs at 2.75 Å, half of the Co1–Co2 pairs at 5.39 Å and all of the Co1–Co1 pairs at 5.94 Å (0.4 μB on Co)", "energy_meV_per_magnetic_atom": -4.2}, {"order": "parallel spins on Co2 (0.3 μB on only half of the Co)", "energy_meV_per_magnetic_atom": 0}]}, "structure": {"cell": {"a": 8.786, "b": 8.673, "c": 9.163}, "sites": [["Sc", "8l", 0, 0.1921, 0.1719], ["Sc", "8m", 0.3025, 0, 0.2442], ["Sc", "8n", 0.3159, 0.2801, 0], ["Co", "4e", 0.1581, 0, 0], ["Co", "4i", 0, 0, 0.3818], ["Au", "2b", 0, 0.5, 0.5], ["Au", "2d", 0.5, 0, 0.5]], "relaxed_in": "r²SCAN", "starting_structure": "a calculated one from the Alexandria database"}, "ground_state": {"method": "r²SCAN", "program": "dft", "energy_above_hull_meV_per_atom": 43}, "notes_on_the_results": {"notes": ["By their coarse meshes of k-points, the list's energies can be several meV off.", "Spins are parallel out to 3.76 Å, and opposed in all of the Co1–Co2 pairs at 5.39 Å and in none at 5.83 Å. The spins form alternating (010) layers, 4.3 Å apart. DFT often gives a metal weak moments that the real one lacks, so this one's may not be real.", "This is the lowest state found from ten collinear starts. The list's distances and energies, per Co, are from rougher runs with fewer k-points, on the structure relaxed from parallel spins. With the two compared states relaxed and with the full k-points, this state lies 12.4 meV per Co below the state whose large Co spins are parallel. The list leaves out further states, from −1.0 up."]}}